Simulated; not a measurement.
{"conductor": "Ni2Si (δ phase)", "space_group": "Pnma (62)", "shape": "a free-standing (100) film with both faces ending in Ni that, as cut, lies 0.63 Å above the next layer, of Ni", "atoms_in_the_bare_cut's_repeat": "Ni8Si4", "nominal_thickness_nm_at_r²SCAN's_lattice": 0.49, "series": ["The (100) films of Ni2Si (δ phase) with both faces ending in Ni that, as cut, lies 0.63 Å above the next layer, of Ni"], "about": "The ballistic conductance counts the channels that are open along the current, with the atoms at rest. It's the most that this perfect periodic structure could pass, with ideal contacts, and isn't a resistivity: a real line conducts far less once it's longer than a mean free path, and roughness can scatter its surface's states most.", "method": "Plane-wave PAW DFT in VASP, in r²SCAN, PBEsol and RPBE, at 450 eV, with the datasets Si and Ni, about 15 Å of vacuum and no dipole correction. The structure is r²SCAN's, and in PBEsol and RPBE it's scaled evenly to that method's own bulk volume, without being relaxed again. The self-consistent run, which gives the work function, has a Gaussian smearing of 0.06 eV, and k-points that span 60 Å or more. In its fixed potential we took the bands and their slopes at 779 k-points in r²SCAN, on a mesh that is 3 times as fine near the Fermi level. Our own script then continued each level linearly across its cell of that mesh, found the chemical potential at 300 K, and averaged the number of open channels over the electrons' energies. The bulk's values are calculated likewise, along the same direction. The nominal thickness is that of a layer that holds the conductor's atoms at the bulk's mean volume for an atom. The excess energy is at 0 K, over as much of the bulk crystal as its atoms make. 1 fΩ m² is 10⁻¹⁵ Ω m², and one quantum is 77.5 µS.", "structure_found_by": "It's a flat cut through the crystal. It keeps r²SCAN's bulk lattice along its plane, in the shortest repeat. PBEsol relaxed all its atoms, both as cut and from a shaken start with no symmetry. The shaken one ended no lower, to within 5 meV, so r²SCAN then relaxed the other. Longer repeats and other packings weren't searched, so it needn't be the lowest form, and a real film might reconstruct or break up. r²SCAN's relaxation has 0.1 eV of smearing, and k-points that span 40 Å or more. With those it also tried a start with parallel moments and one with mixed signs. No moment of 0.1 μB stayed that lowers the cell by 3 meV, so the final runs start with no spin.", "tests": "Our sums gave free electrons' exact conductance within 1% in one, two and three dimensions, but they can miscount at a node or a small gap, usually upwards, unless the mesh there is very fine. Several metals' bulk conductances are within about 1% of those that a second code, our DFT code, gave by another method, and CoSi's and CuAl2's within 3%. A finer mesh moved most tested bulks' by at most about 1%. In seven films, of Cu, Ru, Mo, NiAl, MoP, CoSi and NbAs, a cutoff of 600 eV, 5 Å more vacuum, denser k-points or a finer mesh for the bands moved r²SCAN's conductance by at most 1.1%, its excess energy by 0.4% and its work function by 0.03 eV (0.7%). ", "lab_check": "The conductance hasn't been checked against measurements. The work functions missed our check, on 24 clean faces of ten elements, in films of 1.5 nm or more, against Derry, Kern and Worth's recommended values (as arXiv:1902.07811 quotes them). On average r²SCAN's were 0.28 eV (5.9%) off, PBEsol's 0.20 eV (4.2%) and RPBE's 0.41 eV (8.7%), mostly too low, where our mark was 5%. Their changes between faces were 38 to 43% off, against a mark of 35%, though about 89% had the right sign.", "results": {"r²SCAN": {"ballistic_conductance_along": {"[010]": {"in_quanta_of_2e2_over_h_per_nm_of_width": 5.29, "per_area_of_the_cross_section_per_fOhm_m2": 0.83, "the_bulk's_per_fOhm_m2": 0.651, "over_the_bulk's": 1.28, "quanta_with_the_chemical_potential_shifted_by_eV": {"-0.2": 5.69, "-0.1": 5.28, "+0.1": 4.47, "+0.2": 4.66}, "conductivity_over_the_bulk's_if_all_states_had_one_lifetime": 0.911}, "[001]": {"in_quanta_of_2e2_over_h_per_nm_of_width": 4.8, "per_area_of_the_cross_section_per_fOhm_m2": 0.753, "the_bulk's_per_fOhm_m2": 0.604, "over_the_bulk's": 1.25, "quanta_with_the_chemical_potential_shifted_by_eV": {"-0.2": 4.56, "-0.1": 4.47, "+0.1": 4.29, "+0.2": 4.37}, "conductivity_over_the_bulk's_if_all_states_had_one_lifetime": 0.912}}, "density_of_states_at_the_chemical_potential_per_eV_and_atom_of_the_conductor": 0.75, "the_bulk's_density_of_states": 0.499, "work_function_eV": 4.87, "excess_energy_eV_per_atom": 0.528, "excess_energy_per_nominal_surface_J_m2": 1.96}, "PBEsol": {"lengths_scaled_by": 0.9987, "ballistic_conductance_along": {"[010]": {"in_quanta_of_2e2_over_h_per_nm_of_width": 5.32, "per_area_of_the_cross_section_per_fOhm_m2": 0.836, "the_bulk's_per_fOhm_m2": 0.66, "over_the_bulk's": 1.27, "quanta_with_the_chemical_potential_shifted_by_eV": {"-0.2": 6.08, "-0.1": 5.32, "+0.1": 4.51, "+0.2": 4.74}, "conductivity_over_the_bulk's_if_all_states_had_one_lifetime": 0.903}, "[001]": {"in_quanta_of_2e2_over_h_per_nm_of_width": 4.74, "per_area_of_the_cross_section_per_fOhm_m2": 0.746, "the_bulk's_per_fOhm_m2": 0.612, "over_the_bulk's": 1.22, "quanta_with_the_chemical_potential_shifted_by_eV": {"-0.2": 4.68, "-0.1": 4.39, "+0.1": 4.29, "+0.2": 4.43}, "conductivity_over_the_bulk's_if_all_states_had_one_lifetime": 0.883}}, "density_of_states_at_the_chemical_potential_per_eV_and_atom_of_the_conductor": 0.801, "the_bulk's_density_of_states": 0.523, "work_function_eV": 4.88, "excess_energy_eV_per_atom": 0.569, "excess_energy_per_nominal_surface_J_m2": 2.12}, "RPBE": {"lengths_scaled_by": 1.0194, "ballistic_conductance_along": {"[010]": {"in_quanta_of_2e2_over_h_per_nm_of_width": 5.14, "per_area_of_the_cross_section_per_fOhm_m2": 0.792, "the_bulk's_per_fOhm_m2": 0.645, "over_the_bulk's": 1.23, "quanta_with_the_chemical_potential_shifted_by_eV": {"-0.2": 5.98, "-0.1": 5.25, "+0.1": 4.46, "+0.2": 4.74}, "conductivity_over_the_bulk's_if_all_states_had_one_lifetime": 0.876}, "[001]": {"in_quanta_of_2e2_over_h_per_nm_of_width": 4.49, "per_area_of_the_cross_section_per_fOhm_m2": 0.692, "the_bulk's_per_fOhm_m2": 0.589, "over_the_bulk's": 1.17, "quanta_with_the_chemical_potential_shifted_by_eV": {"-0.2": 4.69, "-0.1": 4.33, "+0.1": 4.15, "+0.2": 4.16}, "conductivity_over_the_bulk's_if_all_states_had_one_lifetime": 0.864}}, "density_of_states_at_the_chemical_potential_per_eV_and_atom_of_the_conductor": 0.832, "the_bulk's_density_of_states": 0.561, "work_function_eV": 4.66, "excess_energy_eV_per_atom": 0.443, "excess_energy_per_nominal_surface_J_m2": 1.58}}, "agreement_on_the_conductance_per_area": {"[010]": {"range_across_methods_as_percent_of_their_mean": 5, "it_is": "above the bulk's in every method"}, "[001]": {"range_across_methods_as_percent_of_their_mean": 8, "it_is": "above the bulk's in every method"}}, "inside_the_film": {"about": "In r²SCAN. The shares of the conductance along [010] weigh each state by its projections on the atoms' spheres, which favour d orbitals.", "layers": 12, "spacings_of_the_top_layers_in_the_bulk_and_here_A": [[0.633, 0.911], [0.194, -0.367], [0.394, 0.113]], "percent_of_the_conductance_by_layer_from_the_top": [["Ni", 13.2], ["Ni", 9.5], ["Si", 1.9], ["Si", 1.7], ["Ni", 8.1], ["Ni", 15.5], ["Ni", 15.5], ["Ni", 8.1], ["Si", 1.7], ["Si", 1.9], ["Ni", 9.5], ["Ni", 13.2]]}, "structure_in_r²SCAN": {"repeat_A": [[3.6987, 0.0, 0.0], [0.0, 7.0085, 0.0]], "currents'_directions": {"[010]": [1.0, 0.0, 0.0], "[001]": [0.0, 1.0, 0.0]}, "atoms_A": [["Ni", 2.774, 8.481, 7.725], ["Ni", 2.774, 10.925, 8.636], ["Si", 2.774, 6.233, 8.268], ["Si", 0.925, 9.69, 8.382], ["Ni", 0.925, 7.461, 8.957], ["Ni", 0.925, 12.129, 9.393], ["Ni", 2.774, 8.897, 10.107], ["Ni", 2.774, 6.556, 10.543], ["Si", 2.774, 11.336, 11.118], ["Si", 0.925, 7.784, 11.232], ["Ni", 0.925, 10.101, 10.864], ["Ni", 0.925, 5.536, 11.775]]}, "run_times": ["r²SCAN relaxation of a bulk crystal, in VASP, 2 runs (12 atoms): 238 to 908 s each on 16 vCPUs (AMD EPYC, Intel Xeon).", "r²SCAN bands of a bulk crystal, in VASP (12 atoms): 1,450 s on 32 vCPUs (AMD EPYC).", "PBEsol relaxation of a bulk crystal, in VASP, 2 runs (12 atoms): 142 to 375 s each on 16 vCPUs (AMD EPYC, Intel Xeon).", "PBEsol bands of a bulk crystal, in VASP (12 atoms): 444 s on 32 vCPUs (AMD EPYC).", "RPBE relaxation of a bulk crystal, in VASP, which ended unfinished (12 atoms): 739 s on 16 vCPUs (Intel Xeon).", "RPBE relaxation of a bulk crystal, in VASP (12 atoms): 558 s on 16 vCPUs (AMD EPYC).", "RPBE bands of a bulk crystal, in VASP (12 atoms): 867 s on 32 vCPUs (AMD EPYC).", "PBEsol relaxation of a film, in VASP, 2 runs (12 atoms): 367 to 602 s each on 16 vCPUs (AMD EPYC).", "r²SCAN relaxation of a film, in VASP (12 atoms): 428 s on 16 vCPUs (AMD EPYC).", "r²SCAN single point of a film, in VASP, 2 runs (12 atoms): 562 to 1,059 s each on 16 vCPUs (AMD EPYC, Intel Xeon).", "r²SCAN bands of a film, in VASP (12 atoms): 4,571 s on 16 vCPUs (AMD EPYC).", "r²SCAN single point of a bulk crystal, in VASP (12 atoms): 804 s on 16 vCPUs (Intel Xeon).", "PBEsol bands of a film, in VASP (12 atoms): 2,336 s on 16 vCPUs (AMD EPYC).", "PBEsol single point of a bulk crystal, in VASP (12 atoms): 462 s on 16 vCPUs (AMD EPYC).", "RPBE bands of a film, in VASP (12 atoms): 3,098 s on 16 vCPUs (Intel Xeon).", "RPBE single point of a bulk crystal, in VASP (12 atoms): 302 s on 16 vCPUs (Intel Xeon)."]}